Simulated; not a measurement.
{"formula": "WC", "space_group": "P-6m2", "property": "the elastic constants, and the bulk, shear and Young's moduli", "method": {"name": "small strains, starting from the crystal as relaxed in vdW-DF-cx", "program": "VASP 6.6.1", "run_in": "vdW-DF-cx", "as_run": ["VASP strained the relaxed crystal, in vdW-DF-cx."], "in_general": "The cell is strained slightly along each independent direction, its atoms are relaxed, and the elastic constants are read from the stresses, in the ground state's own method and magnetic order. The moduli are Hill's means for a dense polycrystal at 0 K. They say how a perfect crystal gives at first, and nothing of when it yields or breaks. Our DFT code, VASP or ABINIT gives the forces and stresses, and our own scripts fit the constants to them. Outside our DFT code they also relax the atoms, and they correct VASP's stress for its cutoff."}, "notes": ["VASP strained the relaxed crystal, in vdW-DF-cx."], "values": {"bulk_modulus_in_GPa": 404, "shear_modulus_in_GPa": 292, "Young's_modulus_in_GPa": 705}, "structure": {"cell": {"a": 2.904, "c": 2.836}, "sites": [["W", "1a", 0, 0, 0], ["C", "1d", "1/3", "2/3", 0.5]], "relaxed_in": "vdW-DF-cx", "starting_structure": "a measured one from the Crystallography Open Database"}, "notes_on_the_results": {"notes": ["Elastic constants in GPa (atoms relaxed under strains of about 2%, x along a and y in the plane of a and b): C₁₁ = 726, C₁₂ = 244, C₁₃ = 185, C₃₃ = 974, C₄₄ = 317.", "A polycrystal, by Hill's mean: bulk modulus 404 GPa, shear modulus 292 GPa, Young's modulus 705 GPa, Poisson's ratio 0.21."]}, "run_times": {"this_calculation": ["The learned potential PET-OMat, finite-difference Hessian to precondition DFT's relaxation, 4 runs (2 atoms): 1 to 11 s each on 4 vCPUs (Intel Xeon), summing to 22 s.", "VASP, vdW-DF-cx relaxation in a fixed cell for the elastic constants, 4 runs (2 atoms, 22,736 k-points): from 50 s (1 step) to 14 min (3 steps) on 16 vCPUs, summing to 24 min.", "Together these used 6.5 vCPU-hours."]}}